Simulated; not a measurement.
{"formula": "Eu2FeSbO6", "space_group": "C2/m", "property": "orbital make-up of the electronic states", "method": {"name": "r²SCAN+U (U = 2.5 eV on Fe), with Löwdin's projections of the states", "program": "our DFT code", "known_error": "In our tests on eleven compounds of Cr to Ni, VASP's U, which acts on other orbitals than our DFT code's, gave the d states 1 to 9 points more of the valence edge, in one made the lowest empty state another band's, and moved the d states' centre up by up to 0.4 eV and the anion's p down by up to 0.6 in the five where those were compared, while another choice of orbitals often changes a share by 10 to 60% of itself."}, "notes": ["Our DFT code projects the states on free atoms' orbitals, made orthogonal by Löwdin's method, and our own script averages over energy, so counts and shares are approximate.", "A shell's centre is the mean energy of the middle 80% of its filled states, over all its element's atoms, and its marks are the means around their 10% and 90% points. Its count includes its share of the bonds, so a formally empty shell has one too.", "What a shell has below the lowest energy that is counted, as in the 2s bands of N, O and F, is left out, so its count can be short.", "Energies are from the Fermi level, and states are counted down to −12 eV, or −17 for Sb 5s. A shell may have gaps between its marks, so its centre is a mean and needn't be a level. Weight in a distant band can pull a mark far out, and the centre too.", "The U lowers the filled states of the shell that it acts on and raises the empty ones, so these figures depend on its size.", "Densities of states are of both spins, and are converged to about 5%, except beside narrow peaks and in dips. Those at the Fermi level are averaged over about 0.1 eV, so beside a steep edge they take in its tail.", "The rest of the states lies in shells that aren't named, such as most elements' outer s, or in no orbital, as between the atoms. Most metals' empty p shells aren't projected on, so their neighbours' counts and shares take in part of that weight.", "The d shell of Eu is wide enough to take in part of the neighbours' states, so its weight in the filled states and at the Fermi level can be too high.", "These states are calculated without spin–orbit coupling, which would split Eu 4f and Sb 5p.", "The remaining notes are on the crystal's structure and ground state.", "r²SCAN can make the volume of a compound of divalent Eu 5% too small. It also binds trivalent Eu too weakly, by about 0.6 eV for each Eu atom beyond its usual error, in our test against measurement.", "r²SCAN+U can choose the wrong magnetic order, or give one to a crystal that really has none.", "With a U, an order of the d orbitals can distort a crystal far more than it really does."], "caution": "The crystal's structure or ground state is in some doubt; see the notes after the results.", "values": {"filled_shells": {"Eu 5d": {"electrons_per_atom": 1.0, "centre_eV": -4.62, "lower_mark_eV": -7.0, "upper_mark_eV": -2.9}, "Eu 4f": {"electrons_per_atom": 6.6, "centre_eV": -0.67, "lower_mark_eV": -1.0, "upper_mark_eV": -0.3}, "Fe 3d": {"electrons_per_atom": 6.1, "centre_eV": -4.04, "lower_mark_eV": -6.6, "upper_mark_eV": -0.7}, "Sb 5s": {"electrons_per_atom": 0.6, "centre_eV": -9.89, "lower_mark_eV": -10.2, "upper_mark_eV": -7.1}, "Sb 5p": {"electrons_per_atom": 1.0, "centre_eV": -6.69, "lower_mark_eV": -7.4, "upper_mark_eV": -4.4}, "O 2p": {"electrons_per_atom": 5.0, "centre_eV": -4.28, "lower_mark_eV": -7.1, "upper_mark_eV": -2.7}}, "states_at_the_fermi_level_per_eV_per_atom": 0.97, "mean_states_per_eV_per_atom_in_ranges_from_the_fermi_level": {"−1.5 to 0 eV": 0.94, "−0.3 to 0 eV": 0.63, "0 to 0.3 eV": 0.34, "0 to 1.5 eV": 0.068}, "shares_at_the_fermi_level_percent": {"Eu 4f": 91, "Fe 3d": 4, "O 2p": 3, "Eu 5d": 1, "the rest": 1}, "states_at_the_fermi_level_per_eV_per_atom_of_its_element": {"Eu 5d": 0.046, "Eu 4f": 4.39, "Fe 3d": 0.41, "Sb 5s": 0.003, "Sb 5p": 0.002, "O 2p": 0.053}}, "structure": {"cell": {"a": 9.638, "b": 5.621, "c": 5.728, "beta": 125.47}, "sites": [["Eu", "4i", 0.2497, 0, 0.7361], ["Fe", "2a", 0, 0, 0], ["Sb", "2d", 0, 0.5, 0.5], ["O", "4i", 0.2566, 0, 0.1628], ["O", "8j", 0.0545, 0.2553, 0.3175]], "relaxed_in": "r²SCAN+U (U = 2.5 eV on Fe)", "starting_structure": "a calculated one from the Alexandria database"}, "ground_state": {"method": "r²SCAN+U", "program": "our DFT code", "energy_above_hull_meV_per_atom": 24, "magnetic_order": "ferrimagnetic", "kind_of_order_is_decided_in_this_method": false}, "notes_on_the_results": {"notes": ["Within 1.5 eV of the Fermi level the density of states, per eV and atom and averaged over about 0.1 eV, is highest (2.56) at −0.50 eV. It stays above half of that from −0.58 to −0.38 eV. Within 1.5 eV of the Fermi level it is lowest (0.000) at +0.90 eV.", "The remaining notes are on the crystal's structure and ground state.", "The crystal's relaxation began in space group Fm-3m with 10 atoms in the primitive cell, and didn't keep that symmetry.", "The crystal lies 24 meV per atom above another structure of this formula, one built by analogy in space group P2_1/c.", "Its Eu has a moment of about 6 μB, which marks it as trivalent, or nearly so. The real trivalent ion has no moment in its ground state, since its orbital moment, which is left out here, cancels its spin. r²SCAN+U also puts its one empty majority-spin 4f level at or just above the Fermi level, which closes any real gap or makes it far too narrow.", "The magnetic order is undecided, since the lowest states are too close to rank with confidence.", "The electrons with a U may settle in several states, and this is the lowest that a search found in this cell.", "r²SCAN puts europium's filled 4f states too high, which often closes a gap, and then makes its magnetic order unreliable. In that functional the crystal's electrons nearly fill whole bands, so the real one may well be a semiconductor."]}, "run_times": {"this_property": ["Our DFT code, r²SCAN+U single point with density of states (20 atoms, 256 k-points, 1,372-point k-mesh for the density of states, spin-polarised): 17 min on 16 vCPUs (Intel Xeon)."]}}